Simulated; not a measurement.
{"formula": "KAgHfS3", "space_group": "P2_1/m", "property": "spin–orbit splittings at the band edges", "method": {"name": "r²SCAN with spin–orbit coupling", "program": "dft", "known_error": "In our tests on 11 semiconductors with no atom heavier than tellurium, r²SCAN's split-off energies were typically 5% under the measured ones (in Carrier and Wei, arXiv:cond-mat/0403409), while its gaps are usually too narrow, and its spin splittings have had only one test against measurement (Sakano et al., arXiv:1205.3005)."}, "notes": ["The bands, and so the gap, were made self-consistent with spin–orbit coupling, with no atom moved.", "The crystal has an inversion, which with time reversal keeps every level twofold, so no band's spins are split.", "Coordinates of k are in the reciprocal axes of the conventional cell.", "The remaining notes are on the crystal's structure and ground state.", "r²SCAN puts Cu's and Ag's filled d levels too high, so such a compound's gap is typically 0.6 to 1.1 eV too narrow, and can close."], "values": {"r²SCAN_gap_without_the_coupling_eV": 1.24, "r²SCAN_gap_with_the_coupling_eV": 1.24, "valence_top_at": "Γ", "conduction_bottom_at": "zone-boundary point k = (0, 0, 0.5)", "valence_spin_splitting_meV": 0, "valence_spin_splitting_coefficient_α_eV_Å": 0, "conduction_spin_splitting_meV": 0, "conduction_spin_splitting_coefficient_α_eV_Å": 0}, "structure": {"cell": {"a": 8.317, "b": 3.823, "c": 9.355, "beta": 108.72}, "sites": [["K", "2e", 0.2656, 0.25, 0.2324], ["Ag", "2e", 0.4294, 0.25, 0.8927], ["Hf", "2e", 0.8179, 0.25, 0.3441], ["S", "2e", 0.3735, 0.25, 0.6168], ["S", "2e", 0.7602, 0.25, 0.0647], ["S", "2e", 0.9634, 0.25, 0.6379]], "relaxed_in": "r²SCAN", "starting_structure": "a calculated one, made by putting other elements into a structure from the Materials Project or the Crystallography Open Database and relaxing it with the learned potential PET-OMat"}, "ground_state": {"method": "r²SCAN", "program": "dft", "energy_above_hull_meV_per_atom": 8, "magnetic_order": "none"}, "notes_on_the_results": {"notes": ["Without the coupling, neither edge is a threefold level that lies clear of the other bands, so no split-off energy is given."]}, "run_times": {"this_property": ["r²SCAN+SOC single point with band energies (12 atoms, 36 k-points, with a search for the band edges over many further k-points): 13 s on 16 vCPUs (AMD EPYC)."]}}